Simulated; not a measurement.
{"fragment": "Ni(CH2CHCH)Cp", "formula": "NiC8H9", "abbreviations": {"Cp": "cyclopentadienyl, C5H5"}, "face": "NiAl(100)", "about": "Part of a network of reactions for the thermal atomic layer deposition of NiAl on itself. The slab was cut from the crystal at rev-vdW-DF2's lattice (a = 2.881 Å), and is 8.6 Å thick, with its lowest 57% of atoms held and Al outermost. In rev-vdW-DF2 its surface energy is 26% above that of the lowest face that was tried, (110), at chemical potentials midway between those of the film's equilibria with its two neighbouring solids. In rev-vdW-DF2's tests of this slab with Cl, CO and an adatom, a finer k-mesh than the energies' moved an energy of adsorption by up to 0.02 eV (1.4%), a wider cell (where the site was the same) by 0.007 eV (0.4%), and more held layers by 0.03 eV (1.9%), where the percentages are of those energies' mean size.", "method": "Plane-wave PAW DFT. rev-vdW-DF2 made the structures and vibrations, from starts that learned potentials proposed, and r²SCAN+rVV10, optB88-vdW and RPBE are single points on those structures. optB88-vdW is close kin to rev-vdW-DF2, so their agreement shows little, and RPBE has no dispersion, so it binds large fragments too weakly. A star marks what is adsorbed. Each fragment is alone in its cell on a clean face, where a film that grows is crowded and rough. Energies are electronic, with no zero-point energy unless they say so. The slab is Al48Ni36, with its lowest 48 atoms held, in a cell of 1.00 nm² by 25 Å, with a dipole correction. Its k-mesh is 2×2 shifted for structures and 3×3 shifted for energies, which are extrapolated from a Gaussian smearing of 0.2 eV. Each energy had a search for lower electronic states. rev-vdW-DF2's also tested for a magnet, and the other methods have spin only where it found one. Free molecules and solids were relaxed in rev-vdW-DF2 too, in cells and meshes of their own, and each method has one cutoff for them and the slab. Atoms count as bonded within 1.22 times the sum of their covalent radii plus 0.1 Å, and hollows of different stacking aren't told apart. Wavenumbers are with the slab held still, so by the reduced mass the stretch of a bond to one of its atoms is too low, by up to about half where that atom is much the lighter.", "search": "The learned potential PET-MAD relaxed 112 starts, which were made by docking it at random sites. It then tried 96 changes to the lowest. Another learned potential relaxed 144 more starts. DFT relaxed 5 of the proposed structures.", "known_errors": ["Against 9 binding energies of H, O and small molecules on Ru, Rh and Ir, derived from measurements, the mean absolute error was 0.33 eV (29% of the mean size) in rev-vdW-DF2, 0.49 (43%) in r²SCAN+rVV10, 0.33 (29%) in optB88-vdW and 0.29 (25%) in RPBE. In rev-vdW-DF2, all of them were too strong. RPBE's error is mostly that of NH₃ and two alkanes, which it binds too weakly or not at all. In rev-vdW-DF2, 7 differences between them of over 0.2 eV (0.61 on average) were 25% off, and 100% had the right sign. So rev-vdW-DF2 missed our pass mark (0.2 eV and 25%, with differences under 50% off and 85% right in sign). Trends between faces are barely tested. No measured case had a halogen, a precursor or a large ligand, or was on Mo or a compound.", "In all 26 whole reactions that were checked against tabulated enthalpies (of metal halides, carbonyls and RuO₄), all four methods put the way from the gaseous precursor to the film too far uphill, by a mean 1.6 to 1.9 eV a molecule (47% to 57% of the mean size). Their spread doesn't show this error, and how it's shared among the steps is unknown.", "A random 75 early fragments were searched again, about three times as hard and from another seed. In rev-vdW-DF2 that found a state over 0.1 eV lower (3% of a mean formation energy) in 6 of them, by at most 0.8 eV. The larger ones among them had had about 50 to 65 starts on PET-MAD, where later ones have 112."], "first_starts_that_became_something_else_on_PET-MAD": {"Ni(Cp)* + CH2CHCH*": 6, "Ni(cyclo[CCHCHCHCH])(CH2CHCH)* + H*": 1, "Ni(CH2CHCH)* + (Cp)*": 1, "Ni(CH2CCH)(Cp)* + H*": 1}, "formation_energy_eV": {"reaction": "Ni(solid) + 8 CH4(g) → Ni(CH2CHCH)(Cp)* + 11.5 H2(g)", "rev-vdW-DF2": 6.25, "r²SCAN+rVV10": 7.18, "optB88-vdW": 6.14, "RPBE": 8.78, "range": "2.64 eV, 37% of their mean size (1.04 eV without RPBE)", "signs": "agree"}, "in_rev-vdW-DF2": {"bonded": "Ni to 4 Al and 1 Ni; C to 1 Al (×6)", "bonds_to_the_slab_Å": {"Ni1–Al(s)": [2.32, 2.33, 2.72, 2.76], "Ni1–Ni(s)": [2.76], "C2–Al(s)": [2.03], "C4–Al(s)": [2.04], "C6–Al(s)": [2.43], "C10–Al(s)": [2.35], "C12–Al(s)": [1.97], "C16–Al(s)": [2.02]}, "own_bonds_Å": {"C2–C4": 1.57, "Ni1–C6": 2.21, "C4–C6": 1.54, "Ni1–C8": 1.91, "C6–C8": 1.45, "Ni1–C10": 2.33, "C2–C10": 1.54, "C8–C10": 1.45, "Ni1–C12": 2.09, "Ni1–C14": 2.15, "C12–C14": 1.4, "C14–C16": 1.5}, "bader_charge_e": -3.86, "bader_charges_e": {"Ni1": -0.42, "C2": -0.6, "C4": -0.6, "C6": -0.31, "C8": -0.11, "C10": -0.36, "C12": -0.78, "C14": -0.09, "C16": -0.61}, "work_function_eV": {"clean": 4.22, "with_it": 3.83}, "d_band_centre_of_the_bonded_atoms_when_clean_eV": -1.98, "largest_move_of_a_slab_atom_Å": 0.16, "poses_and_their_eV_above_it_on_the_structures_mesh": [["Ni to 4 Al and 1 Ni; C to 1 Al (×6)", 0.0], ["Ni to 4 Al and 1 Ni; C to 1 Al (×4); C to 2 Al", 0.02], ["Ni to 4 Al; C to 1 Al (×5)", 0.06], ["Ni to 4 Al and 1 Ni; C to 1 Al (×4); C to 2 Al", 0.17]], "structure_Å": "Ni1 0.00 0.00 1.45; C2 2.44 2.25 1.83; H3 3.12 2.64 2.60; C4 1.09 3.05 1.84; H5 1.13 3.85 2.61; C6 0.04 2.03 2.33; H7 -0.87 2.41 2.80; C8 0.76 0.93 2.94; H9 0.52 0.45 3.89; C10 2.03 0.82 2.24; H11 2.80 0.16 2.64; C12 -0.06 -2.00 2.05; H13 0.80 -2.21 2.71; C14 -1.13 -1.35 2.67; H15 -1.05 -1.13 3.75; C16 -2.50 -1.19 2.08; H17 -3.07 -0.41 2.62; H18 -3.09 -2.13 2.18; Ni(s) -0.27 -0.36 -1.28; Al(s) 1.84 0.06 0.03; Al(s) -2.31 -0.72 0.12; Al(s) 0.11 -2.38 0.12; Al(s) -0.69 1.70 0.03; Al(s) 3.31 2.42 0.01; Al(s) 0.90 3.98 0.03"}, "run_times": ["a search for a fragment's poses with the learned potential PET-MAD (102 atoms): 1,219 s on 16 vCPUs (AMD EPYC).", "relaxations with a learned potential, and not DFT (102 atoms): 40 s on one shared H100.", "rev-vdW-DF2 relaxation of a slab, 6 runs (84 to 102 atoms): 53 to 892 s each on 16 vCPUs (AMD EPYC, Intel Xeon).", "rev-vdW-DF2 single point on a slab, with a search for lower electronic states, 4 runs (84 to 102 atoms): 25 to 516 s each on 16 vCPUs (AMD EPYC, Intel Xeon).", "r²SCAN+rVV10 single point on a slab, with a search for lower electronic states, 2 runs (84 to 102 atoms): 214 to 376 s each on 16 vCPUs (Intel Xeon).", "optB88-vdW single point on a slab, with a search for lower electronic states, 2 runs (84 to 102 atoms): 37 to 57 s each on 16 vCPUs (AMD EPYC).", "RPBE single point on a slab, with a search for lower electronic states, 2 runs (84 to 102 atoms): 35 to 58 s each on 16 vCPUs (Intel Xeon).", "rev-vdW-DF2 force constants of an adsorbate by finite differences in the DFT code, 3 runs (102 atoms): 480 to 1,442 s each on 16 vCPUs (AMD EPYC, Intel Xeon)."]}